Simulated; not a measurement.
{"formula": "Ta2Co2GaSb", "space_group": "I-42d", "property": "Bader charges", "method": {"name": "r²SCAN, with Bader's analysis of the density", "program": "our DFT code", "known_error": "In our tests on over 100 crystals, our DFT code's and VASP's mean charges of an element differed by 0.01 e in the median, and by about 0.3 e at most, in perchlorates, where our DFT code's match a calculation with all the electrons."}, "notes": ["A Bader charge is not an oxidation state: in a salt it's usually smaller, and in an alloy it also counts how the atoms share the space.", "Our own script averages the atoms' charges, and gives any maximum of the density on a bond between two like atoms of a non-metal or metalloid to those atoms.", "The values leave out spin–orbit coupling.", "The remaining notes are on the crystal's structure and ground state.", "In an intermetallic compound, boride, carbide or silicide of a transition metal, the gap in r²SCAN can be too wide as well as too narrow."], "structure": {"cell": {"a": 5.809, "c": 11.577}, "sites": [["Ta", "8c", 0, 0, 0.2428], ["Co", "8d", 0.2501, 0.25, 0.125], ["Ga", "4a", 0, 0, 0], ["Sb", "4b", 0, 0, 0.5]], "relaxed_in": "r²SCAN", "starting_structure": "a calculated one from the Open Quantum Materials Database"}, "values": {"mean_charges_e": {"Ta": 1.27, "Co": -1.06, "Ga": -0.11, "Sb": -0.31}, "mean_basin_volumes_Å3": {"Ta": 15.3, "Co": 14.9, "Ga": 15.9, "Sb": 21.4}}, "ground_state": {"method": "r²SCAN", "program": "our DFT code", "energy_above_hull_meV_per_atom": 0, "magnetic_order": "none"}, "run_times": {"this_property": ["Our DFT code, r²SCAN single point with Bader charges (12 atoms, 200 k-points): 67 s on 4 vCPUs (AMD EPYC)."]}}